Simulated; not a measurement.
{"formula": "Sr2Pd6AuSb", "space_group": "C2/m", "property": "Bader charges", "method": {"name": "r²SCAN, with Bader's analysis of the density", "program": "our DFT code", "known_error": "In our tests on over 100 crystals, our DFT code's and VASP's mean charges of an element differed by 0.01 e in the median, and by about 0.3 e at most, in perchlorates, where our DFT code's match a calculation with all the electrons."}, "notes": ["Sites are numbered by element in the order of the structure's list, and are given only where an element's atoms differ by 0.05 e or more.", "A Bader charge is not an oxidation state: in a salt it's usually smaller, and in an alloy it also counts how the atoms share the space.", "Our own script averages the atoms' charges, and gives any maximum of the density on a bond between two like atoms of a non-metal or metalloid to those atoms.", "Electrons between the atoms, as in an electride, count as an atom's unless the density has a maximum there.", "The values leave out spin–orbit coupling."], "values": {"mean_charges_e": {"Sr": 1.46, "Pd": -0.44, "Au": -0.58, "Sb": 0.31}, "charges_of_unlike_sites_e": {"Pd1": -0.35, "Pd2": -0.48}, "mean_basin_volumes_Å3": {"Sr": 19.4, "Pd": 21.9, "Au": 25.2, "Sb": 23.2}}, "structure": {"cell": {"a": 12.414, "b": 5.47, "c": 8.866, "beta": 133.33}, "sites": [["Sr", "4i", 0.4702, 0, 0.2027], ["Pd", "4i", 0.1656, 0, 0.4138], ["Pd", "8j", 0.2394, 0.2563, 0.7423], ["Au", "2a", 0, 0, 0], ["Sb", "2c", 0, 0, 0.5]], "relaxed_in": "r²SCAN", "starting_structure": "a calculated one from the Alexandria database"}, "ground_state": {"method": "r²SCAN", "program": "our DFT code", "energy_above_hull_meV_per_atom": 87, "magnetic_order": "none"}, "run_times": {"this_property": ["Our DFT code, r²SCAN single point with Bader charges (10 atoms, 384 k-points): 18 s on 16 vCPUs (AMD EPYC)."]}}